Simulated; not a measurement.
{"formula": "K2PdVS4", "space_group": "Fddd", "property": "band gap", "method": {"name": "HSE06, without phonons or spin–orbit coupling", "program": "dft", "known_error": "We have no test on such magnets, and in our tests on 44 magnetic insulators of 3d metals HSE06 missed the measured gap by 0.7 eV on average."}, "notes": ["HSE06's band edges were sought on its k-mesh, at points where the ground state's bands lie at or near their edges, and where its own levels pointed to a narrower gap. So a place that symmetry doesn't fix is usually taken from those bands, and is only rough.", "Coordinates of k are in the reciprocal axes of the conventional cell."], "caution": "Some of these results are doubtful; see the notes after them.", "values": {"band_gap_eV": 0.66, "gap_type": "indirect", "valence_top_at": "near k = (0.53, 0.07, 0.89)", "conduction_bottom_at": "Γ", "least_direct_gap_eV": 1.03, "least_direct_gap_at": "near k = (0.4, 1, 0)", "sizes_of_the_largest_moments_within_atomic_spheres_μB": {"Pd": 0.39}}, "structure": {"origin_choice": 2, "cell": {"a": 5.564, "b": 12.794, "c": 21.698}, "sites": [["K", "16g", 0.125, 0.125, 0.3024], ["Pd", "8a", 0.125, 0.125, 0.125], ["V", "8b", 0.125, 0.125, 0.625], ["S", "32h", 0.0983, 0.272, 0.8189]], "relaxed_in": "r²SCAN+rVV10", "starting_structure": "a calculated one from the Alexandria database"}, "ground_state": {"method": "r²SCAN+rVV10", "program": "dft", "energy_above_hull_meV_per_atom": 82, "band_gap_eV": 0.0, "magnetic_order": "antiferromagnetic", "kind_of_order_is_decided_in_this_method": false}, "notes_on_the_results": {"notes": ["HSE06 can hold up moments and open a false gap in a compound of a 4d or 5d metal that is really a metal, as many ruthenates and molybdates are.", "The structure was relaxed as a metal's, since r²SCAN+rVV10 leaves it no gap.", "The remaining notes are on the crystal's structure and ground state.", "The magnetic order is undecided, since the lowest states are too close to rank with confidence. Only some starts reach its moments, and DFT often gives such a metal moments that the real one lacks, so this one's may not be real."]}, "run_times": {"this_property": ["HSE06 single point with band energies, 2 runs (16 atoms, 75 k-points, spin-polarised): 1.8 min (bands at 5 k-points) and 2.0 min (bands at 10 k-points) on 32 vCPUs (Intel Xeon).", "PBEsol+U single point (16 atoms, 12 k-points, spin-polarised): 59 s on 4 vCPUs (Intel Xeon).", "HSE06 single point (16 atoms, 75 k-points, spin-polarised): 89 s on 32 vCPUs (Intel Xeon).", "Together these used 2.9 vCPU-hours."]}}